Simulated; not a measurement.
{"formula": "BaYbMgAs2", "space_group": "Cmc2_1", "property": "optical response and colour of a metal", "method": {"name": "r²SCAN+rVV10", "program": "dft", "known_error": "In our tests on 21 metals, its reflectance near 633 nm missed the measured one by 4 percentage points in the median, but by 19 to 28 in copper, TiN and AuAl₂, and in an earlier test by 38 in VN."}, "notes": ["The spectrum is that of independent particles, without local fields or spin–orbit coupling. The free electrons' damping isn't calculated, but taken as 0.1 eV. The transitions between bands are smeared by 0.1 eV, and their lifetimes, which would smooth peaks and dips, are left out.", "A reflectance is a flat surface's at normal incidence, and the colour is that of its mirror reflection in daylight. They and ε are means over polarisations. The film is free-standing and has that mean ε, and the sunlight is AM1.5G. The sphere is far smaller than the wavelength, and a value for a range is a mean over photon energy.", "Correlation, which makes the electrons of a narrow f band heavier, is left out, so the real plasma energies are probably lower. r²SCAN+rVV10 misplaces the f levels of Yb, so the transitions from or to them are unreliable.", "The remaining notes are on the crystal's structure and ground state.", "r²SCAN binds trivalent Yb too weakly, by about 0.6 eV for each Yb atom beyond its usual error, and divalent YbCl₂ by 0.4, in our tests against measurement."], "caution": "Some of these results are doubtful; see the notes after them.", "values": {"unscreened_plasma_energy_of_free_electrons_eV": null, "polarisation_of_plasmon_and_onset": "none, as they are those of the mean ε", "lowest_plasmon_eV": null, "interband_onset_eV": null, "reflectance_percent": {"450 nm": 35, "550 nm": 32, "633 nm": 28, "650 nm": 27}, "permittivity_at_633_nm": {"ε1": 9.9, "ε2": 2.5}, "interband_ε2": {"0.5 eV": 9.6, "0.75 eV": 7.1, "1 eV": 4.3, "1.25 eV": 2.6, "1.5 eV": 2.6, "2 eV": 2.5, "3 eV": 8.0, "5 eV": 9.8}, "colour_CIELAB": {"L*": 63, "a*": -4, "b*": -4, "C*": 6}, "sunlight_absorbed_by_an_opaque_piece_percent": 71, "daylight_through_a_10_nm_film_percent": 55, "width_of_hyperbolic_range_eV": 0.0, "absorption_of_a_small_sphere_in_water_um2_per_um3": {"400 to 700 nm": 6.6, "700 to 1350 nm": 3.1}, "mean_interband_ε2_from_800_to_2500_nm": 4.9}, "structure": {"cell": {"a": 4.417, "b": 17.741, "c": 6.972}, "sites": [["Ba", "4a", 0, 0.1977, 0], ["Yb", "4a", 0, 0.0252, 0.2906], ["Mg", "4a", 0, 0.4061, 0.1209], ["As", "4a", 0, 0.162, 0.5199], ["As", "4a", 0, 0.4468, 0.5011]], "relaxed_in": "r²SCAN+rVV10", "starting_structure": "a calculated one from the Open Quantum Materials Database"}, "ground_state": {"method": "r²SCAN+rVV10", "program": "dft", "energy_above_hull_meV_per_atom": 0, "magnetic_order": "none"}, "notes_on_the_results": {"notes": ["In this method it is a semimetal, whose few free carriers depend on how the Fermi level is smeared. Their plasma energy comes out about 0.8 eV (1.1 along a, 0.5 along b and 0.6 along c), which is too rough to count as a value, and the plasmon gets none either.", "Up to 8 eV, the mean ε₂ of the transitions between bands has a local peak of 13 at 4.3 eV. It is already over 1 at 0.3 eV, the lowest energy that is looked at, so no onset is given.", "Between 0.5 and 5 eV, a small sphere of it in water absorbs with its most prominent peak at 0.85 eV, where its cross-section for each volume is 4.4 μm² per μm³ and ε is 3.5 + 5.9i for the polarisation that absorbs most. By 5 eV that cross-section has risen further, to 52. The sphere's plasmon needs ε₁ near −3.5 and a small ε₂.", "From 4.47 eV to 4.99 eV, ε₁ is negative for one polarisation and positive for another. But to count as hyperbolic it has to be larger in size than ε₂ in both, and no such range is 0.05 eV wide. Within that stretch it comes nearest at 4.77 eV, where ε is 0.85 + 9.9i along a, −1.0 + 12i along b and 0.21 + 10i along c.", "The remaining notes are on the crystal's structure and ground state.", "r²SCAN puts ytterbium's filled 4f states too high, which often closes a gap. In that functional the crystal's electrons nearly fill whole bands, so the real one may well be a semiconductor.", "Spin–orbit coupling takes the ground state's density of states at the Fermi level from 0.30 to 1.69 per eV per atom. So large a change may come from a sharp peak, and is then unreliable."]}, "run_times": {"this_property": ["r²SCAN+rVV10 single point with independent-particle optics (10 atoms, 240 k-points, 120-point k-mesh for the optics, 170 bands, k·p interpolation between the k-points): 3.7 min on 4 vCPUs (Intel Xeon)."]}}